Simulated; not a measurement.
{"formula": "Zr6VZn5", "space_group": "Cmmm", "property": "altermagnetism and spin splitting", "method": {"name": "r²SCAN", "program": "dft", "known_error": "Its classing of a given order agreed with a second analysis for all 137 antiferromagnets in our tests, so it is as sure as the calculated order and structure."}, "notes": ["The remaining notes are on the crystal's structure and ground state.", "r²SCAN can give a metal moments that are too large, or that the real one lacks, and can choose the wrong order."], "caution": "The crystal's structure or ground state is in some doubt; see the notes after the results.", "structure": {"cell": {"a": 4.724, "b": 14.16, "c": 6.655}, "sites": [["Zr", "4k", 0, 0, 0.2522], ["Zr", "8n", 0, 0.3322, 0.2487], ["V", "2b", 0.5, 0, 0], ["Zn", "2c", 0.5, 0, 0.5], ["Zn", "4i", 0, 0.1614, 0], ["Zn", "4j", 0, 0.1671, 0.5]], "relaxed_in": "r²SCAN", "starting_structure": "a calculated one from the Alexandria database"}, "values": {"is_altermagnet": false, "largest_spin_moment_within_a_sphere_μB": 2.19}, "ground_state": {"method": "r²SCAN", "program": "dft", "energy_above_hull_meV_per_atom": 9, "magnetic_order": "antiferromagnetic", "kind_of_order_is_decided_in_this_method": false}, "notes_on_the_results": {"notes": ["In the calculated order, spins are parallel out to 4.72 Å, and opposed in all of the V–V pairs at 6.65 Å and in all at 7.46 Å. The real crystal's pattern can be another.", "It isn't an altermagnet, since a translation takes one spin's atoms to the other's, which makes the two spins' bands the same at every k-point. None of the orders that were searched is one.", "The remaining notes are on the crystal's structure and ground state.", "The magnetic order is undecided, since the lowest states are too close to rank with confidence."]}}